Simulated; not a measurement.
{"formula": "C14H12O2Se", "space_group": "C2/c", "property": "relaxed structure and formation energy", "method": {"name": "r²SCAN+rVV10", "program": "dft", "known_error": "On molecular and organic crystals with hydrogen in our tests, none with a Hubbard U, it put 14 formation energies 0.1 eV per atom below their measured enthalpies, and made volumes 5% too small, on average. Its competing phases and elements may have used any of our builds. Put on one zero, their energies agreed within 0.13 meV per atom in nine of ten, but about one magnetic run in fifty ended in another state."}, "notes": ["The hull is built from a list of measured and predicted phases of these elements, in the same method. Most of those were relaxed by a learned potential and then loosely by DFT, which in a few left the potential's cell as it was.", "The formation energy leaves out zero-point energy, which matters with so much hydrogen.", "The cohesive energy is relative to free atoms, and not to free molecules.", "An organic compound can lie far above the hull and still keep, since its bonds change only over high barriers.", "The groups are judged by their atoms' distances, and leave out bonds to metals.", "A label such as C1 counts that element's sites, in the structure's order.", "The formation energy is relative to graphite, H₂ molecules, O₂ molecules and trigonal Se.", "Our list of phases has no other structure of this formula, so none was compared.", "In a crystal of molecules, the gap in r²SCAN+rVV10 was typically 35 to 45% narrower than by G₀W₀ in our tests."], "values": {"formation_energy_eV_per_atom": -0.056, "energy_above_hull_meV_per_atom": 254, "cohesive_energy_eV_per_atom": 5.03, "band_gap_eV": 4.04, "gap_is_direct": false, "least_direct_gap_eV": 4.07, "density_g_per_cm3": 1.72, "volume_Å3_per_atom": 9.68, "magnetic_order": "none", "covalent_groups_of_non_metals_per_formula_unit": {"C14H12O2Se": 1}, "dimensions_of_bonding": 0, "is_polar": false, "nearest_neighbours_Å": {"C–H": 1.08, "C–C": 1.38, "C–O": 1.4, "C–Se": 1.94}, "neighbours": {"C1": "2 H at 1.10 Å (107° apart), 1 O at 1.40 Å and 1 C at 1.50 Å (O–C–C 109°)", "C2": "3 C (1 at 1.38, 1 at 1.39 and 1 at 1.50 Å)", "C3": "2 C at 1.38 Å (123° apart) and 1 Se at 1.94 Å", "C4, C5, C6 and C7": "1 H at 1.08 to 1.09 Å and 2 C at 1.38 to 1.39 Å (C–C–C 118 to 121°)", "H1, H2, H3, H4, H5 and H6": "1 C at 1.08 to 1.10 Å", "O": "1 C at 1.40 Å and 1 Se at 1.95 Å (C–O–Se 114°)", "Se": "2 C at 1.94 Å and 2 O at 1.95 Å"}, "lowest_mixture_of_other_formulas": [{"formula": "C", "share_of_atoms": 0.414}, {"formula": "CH4", "space_group": "I-43m", "share_of_atoms": 0.345, "formation_energy_eV_per_atom": -0.258, "structure_is_from": "the Materials Project"}, {"formula": "H2O", "space_group": "R-3", "share_of_atoms": 0.207, "formation_energy_eV_per_atom": -1.067, "structure_is_from": "the Materials Project"}, {"formula": "Se", "share_of_atoms": 0.035}], "energy_above_that_mixture_meV_per_atom": 254}, "structure": {"cell": {"a": 10.835, "b": 11.367, "c": 9.137, "beta": 93.56}, "sites": [["C", "8f", 0.0144, 0.2078, 0.0287], ["C", "8f", 0.1023, 0.165, 0.5504], ["C", "8f", 0.1262, 0.2083, 0.691], ["C", "8f", 0.1867, 0.0876, 0.494], ["C", "8f", 0.1853, 0.3986, 0.2806], ["C", "8f", 0.2072, 0.444, 0.4215], ["C", "8f", 0.2308, 0.1785, 0.7777], ["H", "8f", 0.0043, 0.2333, 0.3591], ["H", "8f", 0.0832, 0.1361, 0.0367], ["H", "8f", 0.1027, 0.4227, 0.214], ["H", "8f", 0.1415, 0.5045, 0.4655], ["H", "8f", 0.1703, 0.053, 0.3837], ["H", "8f", 0.2472, 0.2137, 0.8871], ["O", "8f", 0.0587, 0.3063, 0.9556], ["Se", "4e", 0, 0.6839, 0.25]], "relaxed_in": "r²SCAN+rVV10", "before_relaxation": {"source": "a measured one from the Crystallography Open Database", "space_group": "C2/c", "cell": {"a": 10.921, "b": 11.652, "c": 9.305, "beta": 93.43}, "sites": [["C", "8f", 0.0147, 0.2086, 0.0251], ["C", "8f", 0.1, 0.1652, 0.5525], ["C", "8f", 0.123, 0.2053, 0.6884], ["C", "8f", 0.1824, 0.0891, 0.4958], ["C", "8f", 0.1928, 0.4012, 0.2859], ["C", "8f", 0.2147, 0.4441, 0.4216], ["C", "8f", 0.2268, 0.1739, 0.7729], ["H", "8f", 0.0028, 0.2332, 0.3787], ["H", "8f", 0.0754, 0.1477, 0.0335], ["H", "8f", 0.1221, 0.4233, 0.2322], ["H", "8f", 0.1599, 0.4959, 0.4585], ["H", "8f", 0.1681, 0.0608, 0.4029], ["H", "8f", 0.2414, 0.2025, 0.8657], ["O", "8f", 0.0607, 0.3014, 0.9479], ["Se", "4e", 0, 0.6906, 0.25]]}}, "measured": ["Measured at an unlisted temperature: a = 10.921 Å, b = 11.652 Å, c = 9.305 Å and β = 93.43° (Journal of Organic Chemistry, 2005; COD 4020593). The relaxed volume is 5.0% smaller. In the measured cell, the relaxed fractional coordinates put every atom but H within 0.10 Å of its measured place, and every H within 0.27 Å. A measured place of H is often rough, above all where it was found with X-rays, which hardly see H and put it too near the atom that it is bonded to."], "notes_on_the_results": {"notes": ["DFT reaches this structure both by itself and after a learned potential has taken the relaxation's first steps. No distortion of lower symmetry was looked for, except any that an order of spins or orbitals brings, so the crystal may be unstable against one.", "The strongest bonds, judged by their lengths, form separate C₁₄H₁₂O₂Se groups, and the shortest contact between those is H–H at 1.99 Å. Between atoms other than H it is C–O at 3.24 Å.", "No moments survive from a start with parallel spins.", "The band gap is indirect, from the zone-boundary point k = (0.5, 0.5, 0) to the zone-boundary point k = (0.5, 0.5, −0.5). The least direct gap lies at the zone-boundary point k = (0.5, 0.5, 0). Here k is in the reciprocal axes of the conventional cell."]}, "run_times": {"relaxation_and_ground_state": ["The learned potential PET-MAD, first guess at the structure, which DFT may not use (58 atoms): 26 s on 4 vCPUs (AMD EPYC).", "r²SCAN+rVV10 single point, 2 runs (58 atoms, 18 k-points, spin-polarised): 8 to 11 s each on 16 vCPUs (AMD EPYC).", "r²SCAN+rVV10 relaxation, 4 runs (58 atoms): from 8 s (18 k-points, 5 steps) to 37 s (18 k-points, 14 steps) on 16 vCPUs, summing to 71 s.", "r²SCAN+rVV10 single point with band energies, 3 runs (58 atoms, 24 k-points): from 8 s (bands at 29 k-points) to 13 s (bands at 53 k-points) on 16 vCPUs (AMD EPYC), summing to 32 s.", "Together these used 34 vCPU-minutes."]}}